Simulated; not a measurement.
{"formula": "Rb3LaU2Se6", "space_group": "C2/m", "property": "band gap", "method": {"name": "HSE06, without phonons or spin–orbit coupling", "program": "dft", "known_error": "We have no test on such magnets, and in our tests on four magnetic dioxides of actinides HSE06 missed the measured gap by 0.3 eV on average."}, "notes": ["HSE06 with spin–orbit coupling isn't set up here for magnets.", "Spin–orbit coupling, which is left out, splits a partly filled f shell, and may change this gap markedly.", "Coordinates of k are in the reciprocal axes of the conventional cell.", "The remaining notes are on the crystal's structure and ground state.", "A partly filled 5f shell has several states in r²SCAN, and a calculation can end in one that is up to 0.1 eV per atom above the lowest, with another gap and another ranking of the magnetic orders.", "The ground state's moments on uranium are the spins alone, without the orbital moments that spin–orbit coupling brings. The real moments on uranium, and their order, may be quite different, or they may vanish.", "r²SCAN puts the filled 5f levels of uranium too high and the empty ones too low, so the real gap may be much wider than r²SCAN's.", "The ground state's two gaps alone don't show whether spin–orbit coupling has inverted the bands.", "r²SCAN+rVV10 can choose the wrong magnetic order, or give one to a crystal that really has none."], "caution": "The crystal's structure or ground state is in some doubt; see the notes after the results.", "structure": {"cell": {"a": 7.562, "b": 13.094, "c": 8.3, "beta": 107.68}, "sites": [["Rb", "2a", 0, 0, 0], ["Rb", "4g", 0, 0.3348, 0], ["La", "2d", 0, 0.5, 0.5], ["U", "4h", 0, 0.1667, 0.5], ["Se", "4i", 0.2291, 0, 0.7032], ["Se", "8j", 0.2373, 0.3306, 0.7037]], "relaxed_in": "r²SCAN+rVV10", "starting_structure": "a calculated one from the Alexandria database"}, "values": {"band_gap_eV": 1.05, "gap_type": "direct", "valence_top_at": "zone-boundary point k = (0, 1, 0)", "conduction_bottom_at": "zone-boundary point k = (0, 1, 0)", "least_direct_gap_eV": 1.05, "band_gap_with_spin_orbit_eV": null}, "ground_state": {"method": "r²SCAN+rVV10", "program": "dft", "energy_above_hull_meV_per_atom": 0, "band_gap_eV": 0.26, "band_gap_with_spin_orbit_eV": 0.1, "magnetic_order": "ferromagnetic", "kind_of_order_is_decided_in_this_method": false}, "notes_on_the_results": {"notes": ["Both edges belong to the majority spin.", "The remaining notes are on the crystal's structure and ground state.", "The magnetic order is undecided, since an order that lay near or below parallel spins in rougher runs has no final run on this structure."]}, "run_times": {"this_property": ["HSE06 single point with band energies, 2 runs (12 atoms, 3×3×3 k-mesh, bands at 10 k-points, spin-polarised): 28 to 98 min each on 16 vCPUs (Intel Xeon).", "PBEsol+U single point, 2 runs (12 atoms, 8 k-points, spin-polarised): 33 s to 1.9 min each on 4 vCPUs (Intel Xeon).", "PBEsol+U search for the lowest filling of the orbitals (12 atoms, 8 k-points, spin-polarised, light settings): 5.9 min on 4 vCPUs (Intel Xeon).", "Together these used 34 vCPU-hours."]}}